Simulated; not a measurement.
{"series": "Wet etching of SiF–O at a corner of the prism Si₆O₉, on the edge between its two triangles, whose other corners bear H, with 3 further water molecules", "what_changes": "the etchant", "about": "These values are gathered from the members' own records, and the series may have further members that aren't given here. A pair of members is compared in the methods that have both. The methods disagree on it if two put it in opposite orders, each by more than any stated margin, and it's otherwise too close to tell if one is within that margin. Signs are counted likewise. A percentage is null where the mean size is within the margin. Agreement between methods doesn't show that they're right.", "quantities": [{"quantity": "the free-energy barrier at 25 °C, in kJ/mol, as the largest rise from the separate reactants, their complex or an intermediate", "methods_and_checks": ["Each cluster is a free molecule, whose name gives the bond that breaks after a dash, or as atoms 1 and 2 of its SMILES, and one step's rate isn't a film's etch rate. The functionals' values are def2-TZVPD single points by PySCF 2.15.1, in SMD water unless another continuum is named, on B3LYP-D4's structures, which a learned potential proposed, and with B3LYP-D4's vibrations. Any CCSD(T) is Psi4 1.11's DLPNO, with MP2's correction to the basis limit and ωB97M-V's solvation. The separate reactants are the cluster alone, and the etchant with its waters, each at 1 mol/L but for water, which is pure. Every method's barrier is along the path whose top is the lowest found by ωB97M-V, though it may start from a minimum beside that path, and every method's highest free energy is on that same path, which needn't be the lowest by the other methods. These calculations missed their check against measurements. ωB97M-V's barriers are 13 kJ/mol (17%) off on average for molecules in water, and order 49 of 53 clearly different pairs rightly, but its differences are about as far off as the measured ones are large. Against films' etch rates it's 27 kJ/mol (30%) off for Si, Ge and their compounds, and 44 (54%) too low for metals' oxides. It orders only 24 of 35 clear pairs of films rightly, and wrongly makes nitride faster than silica in dilute HF, and Ge slower than Si in H₂O₂.", {"for": ["OH⁻", "H₃O⁺ (hydrolysis)", "water, helped by H₃PO₄"], "about": "Water's own path also runs in such a bath, so a barrier above water's doesn't mean that this etchant slows the step."}, {"for": ["H₃O⁺ (hydrolysis)"], "about": "H₃O⁺ has to stay beside the bond, and one of its own few waters attacks, so its barrier is probably higher than in a bath. "}, {"for": ["HF with H₃O⁺"], "about": "The etchant's parts start together, and the cost of bringing them together from a dilute bath is left out."}], "members": [{"member": "water", "note": "Associative.", "ωB97M-V": 60.0, "PBE0-D3(BJ)": 62.5, "r²SCAN-D4": 56.7, "LC-ωPBE-D3(BJ)": 59.8, "ωB97M-V in C-PCM": 65.9}, {"member": "OH⁻", "note": "Associative.", "ωB97M-V": 46.8, "PBE0-D3(BJ)": 50.2, "r²SCAN-D4": 44.1, "LC-ωPBE-D3(BJ)": 52.6, "ωB97M-V in C-PCM": 47.5}, {"member": "H₃O⁺ (hydrolysis)", "note": "Associative. Its record lists a doubt.", "PBE0-D3(BJ)": 110.6, "r²SCAN-D4": 102.0, "LC-ωPBE-D3(BJ)": 105.1, "ωB97M-V in C-PCM": 110.8}, {"member": "HF", "note": "Associative.", "ωB97M-V": 50.1, "PBE0-D3(BJ)": 56.0, "r²SCAN-D4": 46.2, "LC-ωPBE-D3(BJ)": 51.0}, {"member": "F⁻", "note": "Associative.", "ωB97M-V": 50.1, "PBE0-D3(BJ)": 55.2, "r²SCAN-D4": 39.6, "LC-ωPBE-D3(BJ)": 54.5, "ωB97M-V in C-PCM": 52.2}, {"member": "HF₂⁻", "note": "Associative.", "ωB97M-V": 45.1, "PBE0-D3(BJ)": 52.1, "r²SCAN-D4": 42.1, "LC-ωPBE-D3(BJ)": 53.9, "ωB97M-V in C-PCM": 45.6}, {"member": "HF with H₃O⁺", "note": "Associative. Its zero leaves out the coming together of HF and H₃O⁺ from a dilute bath, whose free energy is +21 kJ/mol by ωB97M-V at 1 mol/L, from three waters round each.", "ωB97M-V": 63.3, "PBE0-D3(BJ)": 68.9, "r²SCAN-D4": 66.3, "LC-ωPBE-D3(BJ)": 69.2, "ωB97M-V in C-PCM": 72.2}, {"member": "H₃PO₄", "note": "Associative. Its record lists a doubt.", "ωB97M-V": 66.9, "PBE0-D3(BJ)": 67.7, "r²SCAN-D4": 60.2, "LC-ωPBE-D3(BJ)": 65.0, "ωB97M-V in C-PCM": 70.2}, {"member": "water, helped by H₃PO₄", "note": "Associative.", "ωB97M-V": 71.6, "PBE0-D3(BJ)": 63.7, "r²SCAN-D4": 59.2, "LC-ωPBE-D3(BJ)": 62.6, "ωB97M-V in C-PCM": 71.3}]}, {"quantity": "the path's highest free energy above the separate reactants at 25 °C, in kJ/mol", "methods_and_checks": ["Each cluster is a free molecule, whose name gives the bond that breaks after a dash, or as atoms 1 and 2 of its SMILES, and one step's rate isn't a film's etch rate. The functionals' values are def2-TZVPD single points by PySCF 2.15.1, in SMD water unless another continuum is named, on B3LYP-D4's structures, which a learned potential proposed, and with B3LYP-D4's vibrations. Any CCSD(T) is Psi4 1.11's DLPNO, with MP2's correction to the basis limit and ωB97M-V's solvation. The separate reactants are the cluster alone, and the etchant with its waters, each at 1 mol/L but for water, which is pure. Every method's barrier is along the path whose top is the lowest found by ωB97M-V, though it may start from a minimum beside that path, and every method's highest free energy is on that same path, which needn't be the lowest by the other methods. These calculations missed their check against measurements. ωB97M-V's barriers are 13 kJ/mol (17%) off on average for molecules in water, and order 49 of 53 clearly different pairs rightly, but its differences are about as far off as the measured ones are large. Against films' etch rates it's 27 kJ/mol (30%) off for Si, Ge and their compounds, and 44 (54%) too low for metals' oxides. It orders only 24 of 35 clear pairs of films rightly, and wrongly makes nitride faster than silica in dilute HF, and Ge slower than Si in H₂O₂.", {"for": ["OH⁻", "H₃O⁺ (hydrolysis)", "water, helped by H₃PO₄"], "about": "Water's own path also runs in such a bath, so a barrier above water's doesn't mean that this etchant slows the step."}, {"for": ["H₃O⁺ (hydrolysis)"], "about": "H₃O⁺ has to stay beside the bond, and one of its own few waters attacks, so its barrier is probably higher than in a bath. "}, {"for": ["HF with H₃O⁺"], "about": "The etchant's parts start together, and the cost of bringing them together from a dilute bath is left out."}], "members": [{"member": "water", "ωB97M-V": 60.0, "PBE0-D3(BJ)": 62.5, "r²SCAN-D4": 56.7, "LC-ωPBE-D3(BJ)": 59.8, "ωB97M-V in C-PCM": 65.9}, {"member": "OH⁻", "ωB97M-V": 46.8, "PBE0-D3(BJ)": 50.2, "r²SCAN-D4": 44.1, "LC-ωPBE-D3(BJ)": 52.6, "ωB97M-V in C-PCM": 47.5}, {"member": "H₃O⁺ (hydrolysis)", "PBE0-D3(BJ)": 110.6, "r²SCAN-D4": 102.0, "LC-ωPBE-D3(BJ)": 105.1, "ωB97M-V in C-PCM": 110.8}, {"member": "HF", "ωB97M-V": 50.1, "PBE0-D3(BJ)": 56.0, "r²SCAN-D4": 46.2, "LC-ωPBE-D3(BJ)": 51.0}, {"member": "F⁻", "ωB97M-V": 48.2, "PBE0-D3(BJ)": 55.2, "r²SCAN-D4": 35.7, "LC-ωPBE-D3(BJ)": 54.5, "ωB97M-V in C-PCM": 49.9}, {"member": "HF₂⁻", "ωB97M-V": 45.1, "PBE0-D3(BJ)": 52.1, "r²SCAN-D4": 42.1, "LC-ωPBE-D3(BJ)": 53.9, "ωB97M-V in C-PCM": 45.6}, {"member": "HF with H₃O⁺", "ωB97M-V": 63.3, "PBE0-D3(BJ)": 68.9, "r²SCAN-D4": 66.3, "LC-ωPBE-D3(BJ)": 69.2, "ωB97M-V in C-PCM": 72.2}, {"member": "H₃PO₄", "ωB97M-V": 66.9, "PBE0-D3(BJ)": 67.7, "r²SCAN-D4": 60.2, "LC-ωPBE-D3(BJ)": 65.0, "ωB97M-V in C-PCM": 70.2}, {"member": "water, helped by H₃PO₄", "ωB97M-V": 71.6, "PBE0-D3(BJ)": 63.7, "r²SCAN-D4": 59.2, "LC-ωPBE-D3(BJ)": 62.6, "ωB97M-V in C-PCM": 71.3}]}, {"quantity": "the free energy of the whole reaction with the neutral reagent, between separate molecules with no explicit water at 25 °C, in kJ/mol", "methods_and_checks": ["Each cluster is a free molecule, whose name gives the bond that breaks after a dash, or as atoms 1 and 2 of its SMILES, and one step's rate isn't a film's etch rate. The functionals' values are def2-TZVPD single points by PySCF 2.15.1, in SMD water unless another continuum is named, on B3LYP-D4's structures, which a learned potential proposed, and with B3LYP-D4's vibrations. Any CCSD(T) is Psi4 1.11's DLPNO, with MP2's correction to the basis limit and ωB97M-V's solvation. The separate reactants are the cluster alone, and the etchant with its waters, each at 1 mol/L but for water, which is pure.", "Against eight measured equilibria, ωB97M-V's net reactions are 28 kJ/mol (109%) too favourable for the four in which HF replaces a borate's OH, and 6 (47%) off on average for the rest.", {"for": ["HF"], "about": "Against the NBS tables (Wagman et al., J. Phys. Chem. Ref. Data 11, Suppl. 2, 1982), ωB97M-V in SMD hydrates a lone HF 14 kJ/mol (43%) too weakly, and a water 4 kJ/mol (16%) too strongly, which by itself makes the side with HF too high."}], "members": [{"member": "water", "ωB97M-V": 9.4, "PBE0-D3(BJ)": 5.7, "r²SCAN-D4": 3.6, "LC-ωPBE-D3(BJ)": 12.7, "CCSD(T)": 9.4, "ωB97M-V in C-PCM": 10.0}, {"member": "HF", "ωB97M-V": -12.4, "PBE0-D3(BJ)": -12.5, "r²SCAN-D4": -17.9, "LC-ωPBE-D3(BJ)": -7.9, "CCSD(T)": -13.9, "ωB97M-V in C-PCM": -9.3}, {"member": "H₃PO₄", "ωB97M-V": 25.9, "PBE0-D3(BJ)": 18.9, "r²SCAN-D4": 20.0, "LC-ωPBE-D3(BJ)": 24.2, "ωB97M-V in C-PCM": 28.8}], "agreement": {"margin": 4.0, "all methods": {"on_each_member's_sign": {"agree": 2, "disagree": 0, "too_close_to_tell": 1}, "on_each_pair's_order": {"agree": 3, "disagree": 0}}, "PBE0-D3(BJ) against ωB97M-V": {"on_each_member's_sign": {"agree": 3, "disagree": 0}, "on_each_pair's_order": {"agree": 3, "disagree": 0}, "mean_difference": -3.6, "mean_absolute_difference_as_percent_of_the_mean_size": 22.6, "mean_absolute_difference_in_changes_between_members_as_percent_of_their_mean_size": 18.0}, "r²SCAN-D4 against ωB97M-V": {"on_each_member's_sign": {"agree": 2, "disagree": 0, "too_close_to_tell": 1}, "on_each_pair's_order": {"agree": 3, "disagree": 0}, "mean_difference": -5.73, "mean_absolute_difference_as_percent_of_the_mean_size": 36.1, "mean_absolute_difference_in_changes_between_members_as_percent_of_their_mean_size": 1.0}, "LC-ωPBE-D3(BJ) against ωB97M-V": {"on_each_member's_sign": {"agree": 3, "disagree": 0}, "on_each_pair's_order": {"agree": 3, "disagree": 0}, "mean_difference": 2.03, "mean_absolute_difference_as_percent_of_the_mean_size": 19.9, "mean_absolute_difference_in_changes_between_members_as_percent_of_their_mean_size": 16.2}, "ωB97M-V in C-PCM against ωB97M-V": {"on_each_member's_sign": {"agree": 3, "disagree": 0}, "on_each_pair's_order": {"agree": 3, "disagree": 0}, "mean_difference": 2.2, "mean_absolute_difference_as_percent_of_the_mean_size": 13.8, "mean_absolute_difference_in_changes_between_members_as_percent_of_their_mean_size": 6.5}, "CCSD(T) against ωB97M-V": {"on_each_member's_sign": {"agree": 2, "disagree": 0}, "on_each_pair's_order": {"agree": 1, "disagree": 0}, "mean_difference": -0.75, "mean_absolute_difference_as_percent_of_the_mean_size": 6.9, "mean_absolute_difference_in_changes_between_members_as_percent_of_their_mean_size": 6.9}}}]}